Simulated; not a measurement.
{"formula": "Fe3Rh2", "space_group": "I4/mmm", "property": "band gap", "method": {"name": "HSE06, without phonons or spin–orbit coupling", "program": "dft", "known_error": "In our tests HSE06 closed several narrow gaps, of up to 0.3 eV, and an optical one of 0.75 eV. A zero can also be false where the real crystal has a lower symmetry."}, "notes": ["The remaining notes are on the crystal's structure and ground state.", "r²SCAN puts the magnetic metals Cr, Fe and Co too low in energy beside many of their compounds, so one that has been made can seem unstable, most of all where that element is among its competing phases.", "r²SCAN can give a metal moments that are too large, or that the real one lacks, and can choose the wrong order."], "caution": "The crystal's structure or ground state is in some doubt; see the notes after the results.", "values": {"band_gap_eV": 0.0}, "structure": {"cell": {"a": 2.951, "c": 15.022}, "sites": [["Fe", "2a", 0, 0, 0], ["Fe", "4e", 0, 0, 0.2033], ["Rh", "4e", 0, 0, 0.3993]], "relaxed_in": "r²SCAN", "starting_structure": "a calculated one from the Alexandria database"}, "ground_state": {"method": "r²SCAN", "program": "dft", "energy_above_hull_meV_per_atom": 12, "band_gap_eV": 0.0, "magnetic_order": "ferromagnetic"}, "notes_on_the_results": {"notes": ["Neither spin has a gap at the Fermi level in HSE06.", "The remaining notes are on the crystal's structure and ground state.", "The ground state leaves out spin–orbit coupling, which is strong on Rh, and can change or remove the moments, and with them the order and any gap."]}, "run_times": {"this_property": ["HSE06 single point with band energies (5 atoms, 243 k-points, bands at 15 k-points, spin-polarised): 31 s on 16 vCPUs (AMD EPYC).", "HSE06 single point (5 atoms, 243 k-points, spin-polarised): 21 s on 16 vCPUs (AMD EPYC).", "Together these used 14 vCPU-minutes."]}}